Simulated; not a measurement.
{"formula": "Sr2YUO6", "space_group": "P2_1/c", "property": "relaxed structure and formation energy", "method": {"name": "r²SCAN+U (U = 1 eV on uranium)", "program": "dft", "known_error": "On oxides and halides of Ce and uranium in our tests, it missed measured formation enthalpies by 0.04 eV per atom on average."}, "notes": ["A learned potential took the relaxation's first steps, and DFT finished it. No distortion of lower symmetry was looked for, except any that an order of spins or orbitals brings, so the crystal may be unstable against one.", "The values with spin–orbit coupling rest on a further run, with no atom moved and the spins started along c. All the others leave it out.", "The hull is built from a list of measured and predicted phases of these elements, in the same method. Most of those were relaxed by a learned potential and then loosely by DFT, which in a few left the potential's cell as it was.", "The energies of the metals with a U, and of O₂, F₂ and Cl₂, each have a shift that is fitted to measured formation enthalpies.", "A label such as O1 counts that element's sites, in the structure's order.", "Our list of phases has no other structure of this formula, so none was compared.", "The moments on uranium are the spins alone, without the orbital moment, which opposes the spin and is usually as large or larger. The real moments on uranium, and their order, may be quite different, or they may vanish.", "Uranium has no stable isotope, so this crystal is radioactive.", "The formation energy isn't corrected for spin–orbit coupling.", "In our tests on UO₂, CeO₂ and CeF₃, the gap in r²SCAN+U was about 1 to 3 eV too narrow (against the measured gaps in Chen and Kaltsoyannis, J. Phys. Chem. C 126, 11426, 2022; Lukens et al., Chemical Science, 2023; and Itoh et al., Journal of Luminescence, 2009).", "With spin–orbit coupling a gap in r²SCAN+U is usually too narrow, so it needn't be nearer the real one than the gap without.", "r²SCAN+U can choose the wrong magnetic order, or give one to a crystal that really has none."], "caution": "Some of these results are doubtful; see the notes after them.", "values": {"formation_energy_eV_per_atom": -3.607, "energy_above_hull_meV_per_atom": 0, "band_gap_eV": 2.7, "gap_is_direct": true, "least_direct_gap_eV": 2.7, "density_g_per_cm3": 6.47, "volume_Å3_per_atom": 15.36, "magnetic_order": "ferromagnetic", "kind_of_order_is_decided_in_this_method": false, "net_moment_μB_per_formula_unit": 1.0, "band_gap_with_spin_orbit_eV": 2.48, "dimensions_of_bonding": 3, "is_polar": false, "nearest_neighbours_Å": {"U–O": 2.15, "Y–O": 2.26, "Sr–O": 2.5}, "neighbours": {"Sr": "8 O at 2.50 to 3.05 Å [2 more O at 3.54 to 3.61 Å]", "Y": "6 O (4 at 2.26 and 2 at 2.27 Å) [YO₆ octahedron]", "U": "6 O (2 at 2.15, 2 at 2.16 and 2 at 2.17 Å) [UO₆ octahedron]", "O1": "1 U at 2.16 Å, 1 Y at 2.27 Å and 2 Sr at 2.50 and 2.63 Å", "O2": "1 U at 2.15 Å, 1 Y at 2.26 Å and 3 Sr (1 at 2.53, 1 at 2.84 and 1 at 3.02 Å)", "O3": "1 U at 2.17 Å, 1 Y at 2.26 Å and 3 Sr (1 at 2.52, 1 at 2.82 and 1 at 3.05 Å)"}, "shortest_distances_of_other_pairs_Å": {"Sr–Y": 3.49, "Sr–U": 3.49}, "lowest_mixture_of_other_formulas": [{"formula": "Sr4U2O9", "space_group": "P2_1/c", "share_of_atoms": 0.75, "formation_energy_eV_per_atom": -3.45, "structure_is_from": "the Materials Project"}, {"formula": "Y2O3", "space_group": "Ia-3", "share_of_atoms": 0.25, "formation_energy_eV_per_atom": -3.96, "structure_is_from": "the Materials Project"}], "energy_above_that_mixture_meV_per_atom": -29}, "structure": {"cell": {"a": 5.951, "b": 6.084, "c": 10.366, "beta": 125.07}, "sites": [["Sr", "4e", 0.2609, 0.0444, 0.7493], ["Y", "2a", 0, 0, 0], ["U", "2d", 0.5, 0, 0.5], ["O", "4e", 0.1564, 0.038, 0.2564], ["O", "4e", 0.2606, 0.6978, 0.0511], ["O", "4e", 0.3589, 0.2106, 0.0557]], "relaxed_in": "r²SCAN+U (U = 1 eV on uranium)", "before_relaxation": {"source": "a calculated one from the Alexandria database", "space_group": "P2_1/c", "cell": {"a": 5.992, "b": 6.126, "c": 10.438, "beta": 125.02}, "sites": [["Sr", "4e", 0.2605, 0.0434, 0.7492], ["Y", "2a", 0, 0, 0], ["U", "2d", 0.5, 0, 0.5], ["O", "4e", 0.1578, 0.038, 0.2573], ["O", "4e", 0.2613, 0.6974, 0.0507], ["O", "4e", 0.3592, 0.2117, 0.0555]]}}, "notes_on_the_results": {"notes": ["Another state ties with parallel spins, which are shown by convention.", "The lowest orders that were compared lie within 1 meV per magnetic atom of each other, so in this method the crystal would order only below about 10 K, if at all, unless other pairs of spins couple more strongly.", "Through its 8 O, Sr shares faces with 1 Y and 1 U, edges with 4 Sr, 2 Y and 2 U, and corners with 6 Sr, 1 Y and 1 U. Through its 6 O, Y shares faces with 2 Sr, edges with 4 Sr, and corners with 2 Sr and 6 U. Through its 6 O, U shares faces with 2 Sr, edges with 4 Sr, and corners with 2 Sr and 6 Y.", "The formation energy is relative to fcc Sr (ferromagnetic in r²SCAN, unlike the real metal; the moments lower that metal by about 8 meV per Sr atom), hcp Y (ferromagnetic in r²SCAN, unlike the real metal; the moments lower that metal by about 40 meV per Y atom), uranium's fitted energy and O₂'s fitted energy.", "The relaxed crystal is itself among the listed phases, one from Alexandria.", "The magnetic order is undecided, since the lowest states are too close to rank with confidence.", "The gap depends on the order: in r²SCAN+U and on the same k-points, another state, with opposed spins and no net moment, has a gap that is 0.12 eV wider.", "Occupations of the f shells' natural orbitals, out of 1 for each spin, with U = 1 eV on uranium: U, majority 1.00, 0.23 × 2, 0.22, 0.08 × 3 and minority 0.18, 0.17 × 2, 0.08 × 3, 0.00. These 5f orbitals are found without spin–orbit coupling, which would mix them, so the real states are combinations of them.", "The electrons with a U may settle in several states, and this is the lowest that a search found in this cell.", "The band gap is direct, at the zone-boundary point k = (0.5, 0, −1). Both edges of the gap belong to the majority spin. The valence bands are as high at Γ, to within 0.01 eV. Here k is in the reciprocal axes of the conventional cell."]}, "run_times": {"relaxation_and_ground_state": ["The learned potential PET-OMat, first guess at the structure, which DFT may not use (20 atoms): 12 s on 4 vCPUs (AMD EPYC).", "r²SCAN+U single point, 8 runs (20 atoms): from 19 s (24 k-points, light settings) to 82 s (36 k-points, spin-polarised) on 4 vCPUs (Intel Xeon), summing to 6.5 min.", "r²SCAN+U single point, 10 runs (spin-polarised): from 16 s (20 atoms, 24 k-points, light settings) to 2.2 min (40 atoms, 72 k-points) on 16 vCPUs (Intel Xeon), summing to 7.7 min.", "r²SCAN+U search for the lowest filling of the orbitals, 2 runs (20 atoms, 8 k-points, spin-polarised, light settings): 28 s to 4.1 min each on 4 vCPUs (Intel Xeon).", "r²SCAN+U relaxation (20 atoms, 36 k-points, spin-polarised, 7 steps): 2.4 min on 16 vCPUs (Intel Xeon).", "r²SCAN+U single point with band energies, 3 runs (20 atoms, spin-polarised): from 44 s (24 k-points, bands at 14 k-points) to 1.8 min (144 k-points, bands at 96 k-points) on 16 vCPUs (Intel Xeon), summing to 3.6 min.", "r²SCAN+U+SOC single point with band energies, 2 runs (20 atoms, 24 k-points): 89 s (bands at 14 k-points) and 20 min (with a search for the band edges over many further k-points) on 16 vCPUs (Intel Xeon).", "Together these used 10 vCPU-hours."]}}